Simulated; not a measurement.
{"subject": "A step of wet etching: the Ge–H bond of GeH₂(GeH₃)–H, attacked in water by OH⁻, with 3 further water molecules", "context": "The cluster is a free molecule that stands for one site of germanium, with no lattice to hold it. The etchant is met in TMAH, KOH and ammonia baths. Clusters and etchants are crossed systematically, so this needn't be a workable etch, and one step's rate isn't a film's etch rate.", "cluster_smiles": "[GeH3][GeH2:1][H:2]", "etchant_smiles": "[OH-:3]", "numbered_atoms": "1 is the centre, 2 leaves it, and 3 or an atom like it attacks. Protons on N, O, S and halogens are free to move, so the names are of the starting forms.", "total_charge": -1, "method": {"search": "A learned potential (OrbMol-v2), with a correction for the solvent that we fitted to DFT, searched at random for the complexes, intermediates and saddles, with protons passing directly or by way of the other molecules. It kept only paths on which the named etchant breaks the named bond, though a water may bind the centre too, and which leave the cluster's other bonds whole. So an attack by another of the molecules, on another bond or on a capping group may be faster. Most of that search ran on a quicker network that we taught to copy the potential, which then refined the lowest. All structures are closed shells, so no path by way of radicals, or of the solid's own electrons and holes, was searched.", "structures_and_vibrations": "B3LYP-D4 in PySCF, in a C-PCM continuum of water with SMD's radii (but at least 2 Å for metals), then converged the lowest candidates, followed each saddle downhill to both its ends by relaxations in short steps, and gave the vibrations, by differences of its forces. Its basis is def2-SVP on H to F, and def2-TZVP on heavier atoms without the main groups' f functions, with diffuse functions on N, chalcogens and halogens. Every structure, vibration and energy here is from DFT or beyond. ", "energies": "Final energies are single points by PySCF, in the def2-TZVPD basis with density fitting, in SMD's continuum of water at 25 °C, with SMD18's radii for Br and I and at least 2 Å for each metal. Elements past Kr have def2's scalar-relativistic core potentials, and there is no other relativity, no spin–orbit coupling and no counterpoise correction. The second continuum is C-PCM, with 1.2 times the van der Waals radii (1.32 Å for H, and at least 2.4 Å for metals) and no surface tensions. The values in a vacuum are on the same structures. There most ions with two or more negative charges don't bind their last electrons, which only the basis holds in. CCSD(T) is a composite estimate of its basis limit in a vacuum, with ωB97M-V's solvation energy added: Hartree–Fock in quadruple zeta, MP2's correlation extrapolated from triple and quadruple zeta (both by PySCF), and Psi4's DLPNO-CCSD(T) less its local MP2 in triple zeta, with its normal cut-offs, but for a tight one on pairs and looser ones on triples. The bases are jun-cc-pV(n+d)Z for H, B to F and Al to Cl, cc-pwCVnZ for the d block, and aug-cc-pwCVnZ less its highest diffuse shell for the heavier p block, with core potentials from Cu on. The d block's outer cores and the heavier p block's d shells are correlated, and other cores are frozen. On 14 small reactions of ours, the local approximation was 0.014 eV (0.6% of their mean size) from canonical CCSD(T) on average, and at most 0.04 eV (3%), and bound every complex a little too weakly.", "charges_and_bond_orders": "Charges, Wiberg's bond orders (both in intrinsic atomic orbitals) and frontier levels are ωB97M-V's in SMD. Atoms are numbered by their lines in that point's own structure, and angles are in degrees.", "free_energies": "A free energy adds to each method's energy the zero-point and thermal terms of a rigid rotor and harmonic oscillator, with Grimme's free-rotor entropy for soft modes, at 1 mol/L. Each state is the lowest arrangement that was found for it, with no symmetry number or entropy of conformers, so values are for one bond. Changes of conformer and of hydrogen bonds, the moves of protons away from an intermediate's centre or within the reactants' and products' complexes, and a metal's uptake of water are all taken to be fast.", "barriers_and_rates": "The barrier is the largest rise in free energy along the path, from the separate reactants, their complex, or any intermediate that is reached before that rise's top. B3LYP-D4, with estimated thermal terms, judges which minima off the path are so reached. But where such a minimum seemed deep enough to raise the barrier, and its way in lay within about 30 kJ/mol of that top, ωB97M-V at 25 °C settles it for all methods. Every method's barrier is along the path that is lowest by ωB97M-V, which needn't be its own lowest. Rates are Eyring's, with no tunnelling or recrossing. The continuum is that of pure water at 25 °C at every temperature, which is a rough stand-in for a hot or concentrated bath, and its own entropy is counted in the energy. Bringing molecules together costs a gas's entropy here, so a barrier from the separate reactants probably grows too fast with temperature, by roughly 15 kJ/mol in 100 K, and these rates give no reliable activation energy."}, "known_errors": "These calculations missed their check against measurements, in every method. On 31 measured rates of molecules in water, ωB97M-V's barriers are 13 kJ/mol (17%) off on average, which is over a hundredfold in rate. It orders 49 of 53 clearly different pairs of molecules' rates rightly, but its differences are about as far off as the measured ones are large. Against 19 etch rates of Si, Ge and their compounds, each taken as one site's barrier, it's 27 kJ/mol (30%) off, and orders only 16 of 21 clear pairs rightly, so it doesn't predict selectivities. Its 22 activation energies are 30 kJ/mol (51%) too low on average. No molecule tested an oxidation, fluoride's attack on Si, or any bond of Si or Ge but Si–O, and nothing tested HfO₂, ZrO₂, a low-k film or any III–V compound but AlN. For bonds of Ge, ωB97M-V rightly makes SiGe slower than Si in TMAH, but with a barrier 40 kJ/mol (46%) too high. That of Ge in H₂O₂ is 57 (83%) too high, which wrongly makes it slower than Si there, though it really etches far faster. Water's own path also runs in such a bath, so a barrier above water's doesn't mean that this etchant slows the step. In our own tests, three new searches in place of the one, with an earlier and less thorough way of following them up, moved 102 barriers by 4 kJ/mol (6%) on average, 13 of them by over 10, and by at most 26. Converging and vibrating the structures again in a triple-zeta basis on every atom moved 21 smaller cases' barriers by 1.2 kJ/mol (1.4%) on average, and by at most 4. The forces leave out the grid's response. Adding it, on a finer grid, moved 34 structures' free energies by 0.3 kJ/mol on average (0.4% of a typical barrier), and by at most 3.", "separate_reactants": {"about": "The zero of every level is the cluster alone at 1 mol/L, and the etchant together with its waters at 1 mol/L, each in the continuum.", "cluster": {"centre": "Ge2", "centre's_charge": 0.27, "centre's_neighbours": [{"atoms": "Ge2–H6", "group": "H, which leaves", "length_ang": 1.543, "bond_order": 0.97, "charge": -0.09}, {"atoms": "Ge2–Ge1", "group": "GeH₃", "length_ang": 2.433, "bond_order": 1.0, "charge": 0.27, "angle_from_the_leaving_atom": 111}, {"atoms": "Ge2–H7", "group": "H", "length_ang": 1.543, "bond_order": 0.97, "charge": -0.09, "angle_from_the_leaving_atom": 108}, {"atoms": "Ge2–H8", "group": "H", "length_ang": 1.543, "bond_order": 0.97, "charge": -0.09, "angle_from_the_leaving_atom": 108}], "highest_filled_eV": -9.832, "lowest_empty_eV": 1.434}, "etchant_with_its_waters": {"molecules": "OH⁻ + 3 H₂O", "highest_filled_eV": -9.85}}, "mechanism": "direct: no adduct of the new group was found to lie on the path", "lowest_path_found": [{"point": "the reactants' complex", "molecules": "Ge₂H₆ + OH⁻ + 3 H₂O", "free_energy_at_25_C_kJ_per_mol": {"ωB97M-V": 29.4, "PBE0-D3(BJ)": 28.7, "r²SCAN-D4": 29.2, "LC-ωPBE-D3(BJ)": 29.6, "CCSD(T)": 30.4, "ωB97M-V in C-PCM": 40.1}, "energy_without_thermal_terms_by_ωB97M-V_kJ_per_mol": -19.3, "centre": "Ge2", "centre's_charge": 0.26, "centre's_neighbours": [{"atoms": "Ge2–H3", "group": "H, which leaves", "length_ang": 1.544, "bond_order": 0.97, "charge": -0.09}, {"atoms": "Ge2–Ge1", "group": "GeH₃", "length_ang": 2.432, "bond_order": 1.0, "charge": 0.27, "angle_from_the_leaving_atom": 110}, {"atoms": "Ge2–H11", "group": "H", "length_ang": 1.541, "bond_order": 0.97, "charge": -0.09, "angle_from_the_leaving_atom": 108}, {"atoms": "Ge2–H12", "group": "H", "length_ang": 1.54, "bond_order": 0.97, "charge": -0.09, "angle_from_the_leaving_atom": 108}], "imaginary_modes_counted_as_real_per_cm": ["12i"]}, {"point": "held point 1", "what": "No lower saddle was found for this part, in which Ge2–O5 forms, Ge2–H3 breaks and H17 moves from O5 to O6. In its place this is the structure relaxed with Ge2–H3 held apart, from which DFT falls to the bonded side when it's let go.", "force_left_on_that_bond_eV_per_ang": 0.09, "free_energy_at_25_C_kJ_per_mol": {"ωB97M-V": 124.3, "PBE0-D3(BJ)": 130.5, "r²SCAN-D4": 126.9, "LC-ωPBE-D3(BJ)": 132.3, "CCSD(T)": 138.6, "ωB97M-V in C-PCM": 121.9}, "energy_without_thermal_terms_by_ωB97M-V_kJ_per_mol": 71.0, "centre": "Ge2", "centre's_charge": 0.65, "centre's_neighbours": [{"atoms": "Ge2–H3", "group": "H, which leaves", "length_ang": 3.107, "bond_order": 0.09, "charge": -0.71}, {"atoms": "Ge2–Ge1", "group": "GeH₃", "length_ang": 2.436, "bond_order": 0.97, "charge": 0.24, "angle_from_the_leaving_atom": 73}, {"atoms": "Ge2–O5", "group": "OH", "length_ang": 1.865, "bond_order": 0.66, "charge": -0.86, "hydrogen_bonds_accepted": 1, "angle_from_the_leaving_atom": 169}, {"atoms": "Ge2–H11", "group": "H", "length_ang": 1.542, "bond_order": 0.94, "charge": -0.09, "angle_from_the_leaving_atom": 84}, {"atoms": "Ge2–H12", "group": "H", "length_ang": 1.533, "bond_order": 0.95, "charge": -0.09, "angle_from_the_leaving_atom": 72}]}, {"point": "intermediate 1", "what": "an intermediate with the bond broken and a new group on the centre", "molecules": "Ge₂H₆O + H⁻ + 3 H₂O", "free_energy_at_25_C_kJ_per_mol": {"ωB97M-V": 114.3, "PBE0-D3(BJ)": 111.2, "r²SCAN-D4": 107.6, "LC-ωPBE-D3(BJ)": 120.5, "CCSD(T)": 123.2, "ωB97M-V in C-PCM": 117.0}, "energy_without_thermal_terms_by_ωB97M-V_kJ_per_mol": 59.1, "centre": "Ge2", "centre's_charge": 0.68, "centre's_neighbours": [{"atoms": "Ge2–H3", "group": "H, which leaves", "length_ang": 3.563, "bond_order": 0, "charge": -0.54}, {"atoms": "Ge2–Ge1", "group": "GeH₃", "length_ang": 2.439, "bond_order": 0.96, "charge": 0.24, "angle_from_the_leaving_atom": 88}, {"atoms": "Ge2–O6", "group": "OH", "length_ang": 1.826, "bond_order": 0.75, "charge": -0.88, "hydrogen_bonds_accepted": 1, "angle_from_the_leaving_atom": 40}, {"atoms": "Ge2–H11", "group": "H", "length_ang": 1.545, "bond_order": 0.93, "charge": -0.11, "angle_from_the_leaving_atom": 88}, {"atoms": "Ge2–H12", "group": "H", "length_ang": 1.541, "bond_order": 0.95, "charge": -0.1, "angle_from_the_leaving_atom": 143}]}, {"point": "saddle 1", "what": "Between the two ends of its descents, H13 moves from O4 to H3.", "unstable_mode_per_cm": "1285i", "that_mode_mostly_changes": ["H3–H13", "O4–H13"], "free_energy_at_25_C_kJ_per_mol": {"ωB97M-V": 122.0, "PBE0-D3(BJ)": 116.3, "r²SCAN-D4": 106.5, "LC-ωPBE-D3(BJ)": 128.3, "CCSD(T)": 128.9, "ωB97M-V in C-PCM": 120.7}, "energy_without_thermal_terms_by_ωB97M-V_kJ_per_mol": 71.2, "centre": "Ge2", "centre's_charge": 0.68, "centre's_neighbours": [{"atoms": "Ge2–H3", "group": "H₂, which leaves", "length_ang": 3.341, "bond_order": 0, "charge": -0.47}, {"atoms": "Ge2–Ge1", "group": "GeH₃", "length_ang": 2.442, "bond_order": 0.95, "charge": 0.22, "angle_from_the_leaving_atom": 113}, {"atoms": "Ge2–O4", "group": "OH", "length_ang": 1.799, "bond_order": 0.82, "charge": -0.95, "hydrogen_bonds_accepted": 1, "angle_from_the_leaving_atom": 39}, {"atoms": "Ge2–H11", "group": "H", "length_ang": 1.549, "bond_order": 0.93, "charge": -0.11, "angle_from_the_leaving_atom": 133}, {"atoms": "Ge2–H12", "group": "H", "length_ang": 1.55, "bond_order": 0.93, "charge": -0.12, "angle_from_the_leaving_atom": 71}], "other_changing_bonds": [{"atoms": "H3–H13", "length_ang": 1.064, "bond_order": 0.46}, {"atoms": "O4–H13", "length_ang": 1.191, "bond_order": 0.44}]}, {"point": "the products' complex", "molecules": "Ge₂H₅O⁻ + H₂ + 3 H₂O", "free_energy_at_25_C_kJ_per_mol": {"ωB97M-V": 18.1, "PBE0-D3(BJ)": 21.9, "r²SCAN-D4": 11.1, "LC-ωPBE-D3(BJ)": 21.4, "CCSD(T)": 15.7, "ωB97M-V in C-PCM": 17.1}, "energy_without_thermal_terms_by_ωB97M-V_kJ_per_mol": -7.8, "centre": "Ge2", "centre's_charge": 0.68, "centre's_neighbours": [{"atoms": "Ge2–H3", "group": "H₂, which leaves", "length_ang": 3.384, "bond_order": 0, "charge": -0.0}, {"atoms": "Ge2–Ge1", "group": "GeH₃", "length_ang": 2.446, "bond_order": 0.95, "charge": 0.2}, {"atoms": "Ge2–O4", "group": "O", "length_ang": 1.777, "bond_order": 0.88, "charge": -0.97, "hydrogen_bonds_accepted": 3}, {"atoms": "Ge2–H11", "group": "H", "length_ang": 1.554, "bond_order": 0.91, "charge": -0.13}, {"atoms": "Ge2–H12", "group": "H", "length_ang": 1.555, "bond_order": 0.91, "charge": -0.13}], "imaginary_modes_counted_as_real_per_cm": ["59i"]}], "barrier": {"at_25_C_kJ_per_mol": {"ωB97M-V": 124.3, "PBE0-D3(BJ)": 130.5, "r²SCAN-D4": 126.9, "LC-ωPBE-D3(BJ)": 132.3, "CCSD(T)": 138.6, "ωB97M-V in C-PCM": 121.9}, "range_over_the_methods_kJ_per_mol": 16.7, "that_range_as_percent_of_ωB97M-V's_barrier": 13, "by_ωB97M-V_it_runs": "from the separate reactants to held point 1", "its_parts_by_ωB97M-V_kJ_per_mol": {"energy_in_a_vacuum": 81.8, "the_continuum": -10.8, "zero_point_energy": 1.9, "thermal_enthalpy": -0.4, "minus_T_times_entropy": 51.8}, "the_same_rise_by_the_structures'_B3LYP-D4_kJ_per_mol": 145.0}, "rates": [{"celsius": 25, "barrier_by_ωB97M-V_kJ_per_mol": 124.3, "log10_of_the_rate_per_second_with_1_mol_per_L_of_etchant": {"ωB97M-V": -9.0, "PBE0-D3(BJ)": -10.1, "r²SCAN-D4": -9.4, "LC-ωPBE-D3(BJ)": -10.4, "CCSD(T)": -11.5, "ωB97M-V in C-PCM": -8.6}, "log10_of_the_dilute_rate_constant_from_the_separate_reactants_by_ωB97M-V_L_per_mol_s": -9.0}, {"celsius": 80, "barrier_by_ωB97M-V_kJ_per_mol": 133.8, "log10_of_the_rate_per_second_with_1_mol_per_L_of_etchant": {"ωB97M-V": -6.9, "PBE0-D3(BJ)": -7.8, "r²SCAN-D4": -7.3, "LC-ωPBE-D3(BJ)": -8.1, "CCSD(T)": -9.0, "ωB97M-V in C-PCM": -6.6}}], "another_path": {"mechanism": "direct: no adduct of the new group was found to lie on the path", "points": ["the reactants' complex", {"point": "saddle 2", "what": "Between the two ends of its descents, Ge2–O7 forms, Ge2–H3 breaks and H13 moves from O4 to H3.", "unstable_mode_per_cm": "928i", "that_mode_mostly_changes": ["O4–H13", "H3–H13"], "free_energy_at_25_C_kJ_per_mol": {"ωB97M-V": 136.1, "PBE0-D3(BJ)": 133.2, "r²SCAN-D4": 122.7, "LC-ωPBE-D3(BJ)": 142.2, "CCSD(T)": 150.9, "ωB97M-V in C-PCM": 133.7}, "energy_without_thermal_terms_by_ωB97M-V_kJ_per_mol": 83.4, "centre": "Ge2", "centre's_charge": 0.59, "centre's_neighbours": [{"atoms": "Ge2–H3", "group": "H₂, which leaves", "length_ang": 2.221, "bond_order": 0.19, "charge": -0.33}, {"atoms": "Ge2–Ge1", "group": "GeH₃", "length_ang": 2.432, "bond_order": 0.97, "charge": 0.25, "angle_from_the_leaving_atom": 80}, {"atoms": "Ge2–O7", "group": "OH", "length_ang": 1.913, "bond_order": 0.58, "charge": -0.9, "hydrogen_bonds_accepted": 1, "angle_from_the_leaving_atom": 174}, {"atoms": "Ge2–H11", "group": "H", "length_ang": 1.542, "bond_order": 0.93, "charge": -0.1, "angle_from_the_leaving_atom": 82}, {"atoms": "Ge2–H12", "group": "H", "length_ang": 1.531, "bond_order": 0.94, "charge": -0.1, "angle_from_the_leaving_atom": 80}], "other_changing_bonds": [{"atoms": "H3–H13", "length_ang": 0.99, "bond_order": 0.51}, {"atoms": "O4–H13", "length_ang": 1.282, "bond_order": 0.38}]}, "the products' complex"], "barrier_at_25_C_kJ_per_mol": {"ωB97M-V": 136.1, "PBE0-D3(BJ)": 133.2, "r²SCAN-D4": 122.7, "LC-ωPBE-D3(BJ)": 142.2, "CCSD(T)": 150.9, "ωB97M-V in C-PCM": 133.7}}, "net_reaction": {"about": "That bond's reaction with the neutral reagent, between separate molecules in the continuum with no explicit water, each at 1 mol/L but for water, which is pure. Against eight measured equilibria, ωB97M-V's net reactions are 28 kJ/mol (109%) too favourable for the four in which HF replaces a borate's OH, and 6 (47%) off on average for the rest.", "smiles": "O + [GeH3][GeH3] >> [H][H] + [OH][GeH2][GeH3]", "free_energy_at_25_C_kJ_per_mol": {"ωB97M-V": 4.1, "PBE0-D3(BJ)": 9.6, "r²SCAN-D4": -0.1, "LC-ωPBE-D3(BJ)": 8.1, "CCSD(T)": 7.4, "ωB97M-V in C-PCM": 2.5}, "energy_without_thermal_terms_by_ωB97M-V_kJ_per_mol": 17.1}, "other_saddles_or_held_points": {"about": "These are the structures' own B3LYP-D4 energies, with no thermal terms, above the reactants' complex. None is on the paths above.", "list": [{"between": ["the reactants' complex", "a side reaction's product"], "is_a_saddle": true, "energy_kJ_per_mol": 77.4, "changing_bonds_ang": ["Ge–Ge 2.94", "Ge–O 1.95"]}, {"between": ["intermediate 1", "an adduct"], "is_a_saddle": false, "energy_kJ_per_mol": 106.2, "changing_bonds_ang": ["Ge–H 3.11"]}, {"between": ["the products' complex", "an adduct"], "is_a_saddle": true, "energy_kJ_per_mol": 111.8, "changing_bonds_ang": ["Ge–H 2.39", "H–H 1.01", "O–H 1.26"]}]}, "starts_in_the_search": 8268, "doubts": ["Some of these results are doubtful; see the notes after them."], "series": ["Ge–H, with H or GeH₃ on the centre, in which what changes is the number of GeH₃ groups on the centre", "Ge(GeH₃)–H, with H or OH on the centre, in which what changes is the number of OH groups on the centre", "Ge(GeH₃)–H, with H or F on the centre, in which what changes is the number of F groups on the centre", "GeH₂(GeH₃)–H with each etchant"], "structures_ang": {"the separate cluster": ["Ge -0.333 -0.964 0.664", "Ge 0.333 0.964 -0.664", "H 0.904 -1.778 1.098", "H -1.261 -1.890 -0.148", "H -1.086 -0.516 1.933", "H -0.903 1.782 -1.091", "H 1.267 1.886 0.146", "H 1.079 0.516 -1.937"], "the reactants' complex": ["Ge 0.660 -2.597 0.256", "Ge 1.964 -0.550 0.110", "H 3.470 -0.880 0.200", "O -1.678 0.289 1.757", "O 0.720 3.220 0.134", "O -1.403 -0.130 -2.177", "O -1.385 1.764 -0.380", "H 0.898 -3.300 1.609", "H 1.054 -3.573 -0.872", "H -0.851 -2.306 0.128", "H 1.615 0.408 1.266", "H 1.709 0.175 -1.224", "H -1.577 0.863 0.922", "H 1.345 2.593 0.526", "H -0.105 2.660 -0.071", "H -1.539 -0.618 1.446", "H -1.321 -0.947 -1.664", "H -1.403 0.611 -1.480", "H -2.171 2.319 -0.484"], "held point 1": ["Ge 0.086 -1.780 0.571", "Ge 0.277 0.434 1.571", "H 3.029 -0.210 0.280", "O 2.157 0.647 -1.832", "O -1.460 0.940 2.023", "O -2.593 0.591 -0.462", "O -0.539 1.231 -2.315", "H 0.301 -1.740 -0.951", "H -1.342 -2.306 0.849", "H 1.091 -2.764 1.200", "H 1.084 0.476 2.885", "H 0.648 1.593 0.641", "H 2.513 0.276 -0.940", "H -1.852 0.327 2.665", "H 0.366 0.967 -2.034", "H -2.784 -0.357 -0.528", "H -2.286 0.717 0.470", "H 2.457 0.003 -2.492", "H -1.152 0.956 -1.601"], "intermediate 1": ["Ge 2.213 -0.171 0.008", "Ge 0.781 0.334 -1.900", "H -1.874 0.863 0.416", "O -1.190 -0.922 2.011", "O -0.967 -2.645 -0.218", "O -0.931 -0.220 -1.591", "O -0.369 2.818 0.817", "H 1.789 0.631 1.254", "H 3.673 0.199 -0.331", "H 2.155 -1.672 0.349", "H 0.737 1.844 -2.223", "H 1.181 -0.460 -3.159", "H -1.947 -1.056 2.602", "H -0.945 -1.873 -0.830", "H -1.049 -2.203 0.655", "H -1.323 0.252 -0.781", "H -1.482 -0.175 1.394", "H 0.516 2.427 0.874", "H -0.968 2.026 0.654"], "saddle 1": ["Ge -0.632 -2.176 -0.614", "Ge -1.294 -0.112 -1.737", "H 0.501 2.525 -0.740", "O -1.363 1.266 -0.582", "O 1.446 -0.048 2.347", "O 2.145 0.697 -0.198", "O -1.306 0.560 2.030", "H -0.713 -3.371 -1.592", "H -1.550 -2.488 0.586", "H 0.819 -2.090 -0.098", "H -2.694 -0.256 -2.382", "H -0.271 0.250 -2.846", "H -0.380 1.932 -0.668", "H 1.746 0.238 1.447", "H 1.891 0.554 2.962", "H 1.862 -0.063 -0.731", "H 1.497 1.423 -0.437", "H -0.361 0.346 2.187", "H -1.342 0.812 1.067"], "the products' complex": ["Ge -2.048 -1.589 0.155", "Ge -0.769 0.180 1.258", "H 1.599 -2.030 0.275", "O 0.375 0.926 0.121", "O -0.136 3.386 -0.577", "O 2.906 0.767 0.739", "O 0.424 -0.176 -2.252", "H -1.159 -2.797 -0.214", "H -3.194 -2.113 1.052", "H -2.685 -1.071 -1.156", "H 0.006 -0.401 2.474", "H -1.743 1.265 1.796", "H 2.118 -2.506 0.564", "H -0.667 3.318 -1.384", "H 0.042 2.424 -0.305", "H 3.114 -0.177 0.699", "H 1.917 0.814 0.514", "H 0.383 0.239 -1.327", "H -0.484 -0.460 -2.431"], "saddle 2": ["Ge -1.208 -1.537 0.518", "Ge 0.188 -0.772 -1.320", "H -1.608 0.497 -1.638", "O -1.543 2.163 -0.095", "O 0.584 1.868 1.470", "O 2.292 -0.383 1.494", "O 1.829 -1.688 -0.964", "H -2.573 -2.013 -0.023", "H -1.461 -0.424 1.550", "H -0.538 -2.727 1.243", "H -0.188 -1.300 -2.719", "H 0.831 0.618 -1.321", "H -1.585 1.235 -0.979", "H 1.140 2.645 1.315", "H -0.207 1.990 0.853", "H -1.491 2.975 -0.621", "H 2.193 -0.883 0.652", "H 1.667 0.372 1.419", "H 1.681 -2.638 -0.835"]}, "notes_on_the_results": {"doubts": ["The highest point of the climb is held point 1, and no saddle, so the barrier is only a rough one."]}, "run_times": ["search by a learned potential (OrbMol-v2) plus a model of solvation, 2 runs (11 to 19 atoms): 298 to 1,067 s each on 16 vCPUs (AMD EPYC).", "convergence of saddles, with the descents to their ends, by B3LYP-D4 in C-PCM water, in PySCF, 6 runs (19 atoms): 213 to 1,186 s each on 8 vCPUs (AMD EPYC, Intel Xeon).", "relaxation of the lowest candidates by B3LYP-D4 in C-PCM water, in PySCF, 3 runs (19 atoms): 264 to 289 s each on 8 vCPUs (AMD EPYC, Intel Xeon).", "vibrations by B3LYP-D4 in C-PCM water, in PySCF, 6 runs (19 atoms): 227 to 357 s each on 16 vCPUs (AMD EPYC, Intel Xeon).", "search by a learned potential (OrbMol-v2) plus a model of solvation, 4 runs (2 to 9 atoms): 10 to 26 s each on 4 vCPUs (AMD EPYC).", "relaxation of the lowest candidates by B3LYP-D4 in C-PCM water, in PySCF, 5 runs (2 to 11 atoms): 12 to 108 s each on 4 vCPUs (AMD EPYC).", "vibrations by B3LYP-D4 in C-PCM water, in PySCF, 5 runs (2 to 11 atoms): 4 to 104 s each on 4 vCPUs (AMD EPYC).", "def2-TZVPD single points in PySCF, in four functionals in SMD water, and in ωB97M-V also in C-PCM and a vacuum, 11 runs (2 to 19 atoms): 5 to 384 s each on 4 vCPUs (AMD EPYC, Intel Xeon)."]}